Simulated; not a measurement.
{"formula": "PrTiGe", "space_group": "P4/nmm", "property": "Bader charges", "method": {"name": "r²SCAN, with Bader's analysis of the density", "program": "our DFT code", "known_error": "In our tests on ten compounds of lanthanides with 4f in the core, our DFT code's charge on the lanthanide was 0.03 to 0.08 e higher than VASP's, and no other element's differed by more."}, "notes": ["A Bader charge is not an oxidation state: in a salt it's usually smaller, and in an alloy it also counts how the atoms share the space.", "Our own script averages the atoms' charges, and gives any maximum of the density on a bond between two like atoms of a non-metal or metalloid to those atoms.", "The remaining notes are on the crystal's structure and ground state.", "Pr is calculated as trivalent, with its 4f electrons held in the core, so their moment and levels are left out. Its PAW file is pslibrary's, regenerated with an added f projector that was set by agreement with VASP.", "r²SCAN can give a metal moments that are too large, or that the real one lacks, and can choose the wrong order."], "caution": "Some of these results are doubtful; see the notes after them.", "values": {"mean_charges_e": null}, "structure": {"origin_choice": 2, "cell": {"a": 4.127, "c": 8.15}, "sites": [["Pr", "2c", 0.25, 0.25, 0.3485], ["Ti", "2a", 0.75, 0.25, 0], ["Ge", "2c", 0.25, 0.25, 0.7816]], "relaxed_in": "r²SCAN", "starting_structure": "a measured one from the Crystallography Open Database"}, "ground_state": {"method": "r²SCAN", "program": "our DFT code", "energy_above_hull_meV_per_atom": 5, "magnetic_order_without_4f_moments": "antiferromagnetic"}, "notes_on_the_results": {"notes": ["A run for this analysis departs from the ground state's: a moment differs by 0.23 μB. So one of the two isn't converged, or they are in different states. For that reason its figures, which follow, don't count as the crystal's values.", "Bader charges, in e, as each element's mean: Pr +1.19, Ti +0.89 and Ge −2.08.", "The atoms' regions have mean volumes, in Å³, of: Pr 24.8, Ti 14.2 and Ge 30.4.", "The remaining notes are on the crystal's structure and ground state.", "The crystal lies 5 meV per atom above another structure of this formula, one built by analogy in space group I4/mmm.", "In its magnetic order, a distortion shifts atoms by up to 0.06 Å, which is averaged out in the structure that is given."]}, "run_times": {"this_property": ["Our DFT code, r²SCAN single point with Bader charges (24 atoms, 180 k-points, spin-polarised): 1.9 min on 16 vCPUs (AMD EPYC)."]}}